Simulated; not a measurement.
{"formula": "La2YMg", "space_group": "I4/mmm", "property": "a calculation that gave no result", "of": {"calculation": "magnetocrystalline anisotropy", "settings": {"functional": "r2SCAN", "self-consistent": false}}, "method": {"name": "magnetocrystalline anisotropy, for the crystal as relaxed in r²SCAN", "program": "dft"}, "notes": ["The remaining notes are on the crystal's structure and ground state.", "r²SCAN can give a metal moments that are too large, or that the real one lacks, and can choose the wrong order."], "structure": {"cell": {"a": 5.418, "c": 18.4}, "sites": [["La", "4c", 0, 0.5, 0], ["La", "4e", 0, 0, 0.139], ["Y", "4e", 0, 0, 0.3579], ["Mg", "4d", 0, 0.5, 0.25]], "relaxed_in": "r²SCAN", "starting_structure": "a calculated one from the Alexandria database"}, "ground_state": {"method": "r²SCAN", "program": "dft", "energy_above_hull_meV_per_atom": 16, "magnetic_order": "antiferromagnetic"}, "notes_on_the_results": {"notes": ["The anisotropy is not settled, since the spins' response to spin–orbit coupling could not be solved."]}, "run_times": {"this_calculation": ["r²SCAN single point with force-theorem magnetic anisotropy, stopped by an error, 2 runs (16 atoms, 72 k-points, spin-polarised): 2.3 to 3.7 min each on 16 vCPUs (AMD EPYC)."]}}